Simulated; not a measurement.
{"formula": "Nb3VSe6", "space_group": "P6_322", "property": "relaxed structure and formation energy", "method": {"name": "r²SCAN", "program": "dft", "known_error": "On magnetic metals in our tests, it missed measured formation enthalpies by 0.08 eV per atom and volumes by 2% on average. Its competing phases and elements may have used any of our builds. Put on one zero, their energies agreed within 0.13 meV per atom in nine of ten, but about one magnetic run in fifty ended in another state."}, "notes": ["A learned potential took the relaxation's first steps, and DFT finished it. No distortion of lower symmetry was looked for, except any that an order of spins or orbitals brings, so the crystal may be unstable against one.", "The hull is built from a list of measured and predicted phases of these elements, in the same method. Most of those were relaxed by a learned potential and then loosely by DFT, which in a few left the potential's cell as it was.", "In our tests the cohesive energies of 22 transition metals missed by 0.4 eV per atom on average, and a compound carries its elements' errors in proportion.", "The states at the Fermi level are averaged over about 0.1 eV.", "A label such as Nb1 counts that element's sites, in the structure's order.", "The formation energy is relative to bcc Nb, bcc V and trigonal Se.", "Our list of phases has no other structure of this formula, so none was compared.", "Without a U, r²SCAN can turn an insulating sulfide or selenide with moments into a metal, as r²SCAN did GaV₄S₈ in our tests, though most such metals had no gap in HSE06 either.", "r²SCAN can give a metal moments that are too large, or that the real one lacks, and can choose the wrong order."], "caution": "Some of these results are doubtful; see the notes after them.", "values": {"formation_energy_eV_per_atom": -1.104, "energy_above_hull_meV_per_atom": 0, "cohesive_energy_eV_per_atom": 5.02, "band_gap_eV": 0.0, "states_at_fermi_level_per_eV_per_atom": 0.07, "unenhanced_sommerfeld_coefficient_mJ_per_K2_per_mol_of_atoms": 0.17, "density_g_per_cm3": 6.56, "volume_Å3_per_atom": 20.32, "magnetic_order": "ferromagnetic", "kind_of_order_is_decided_in_this_method": false, "net_moment_μB_per_formula_unit": 2.03, "dimensions_of_bonding": 3, "is_polar": false, "nearest_neighbours_Å": {"V–Se": 2.55, "Nb–Se": 2.6}, "neighbours": {"Nb1": "6 Se at 2.60 Å and 6 Nb at 3.50 Å [NbSe₆ trigonal prism]", "Nb2": "6 Se (3 at 2.61 and 3 at 2.62 Å), 1 V at 3.20 Å and 6 Nb at 3.50 Å [NbSe₆ trigonal prism]", "V": "6 Se at 2.55 Å and 2 Nb at 3.20 Å [VSe₆ octahedron]", "Se": "1 V at 2.55 Å and 3 Nb (1 at 2.60, 1 at 2.61 and 1 at 2.62 Å)"}, "lowest_mixture_of_other_formulas": [{"formula": "Nb4VSe8", "space_group": "P6_3/mmc", "share_of_atoms": 0.78, "formation_energy_eV_per_atom": -1.091, "structure_is_from": "the Materials Project"}, {"formula": "Nb3Se4", "space_group": "P6_3/m", "share_of_atoms": 0.14, "formation_energy_eV_per_atom": -1.028, "structure_is_from": "the Materials Project"}, {"formula": "VSe", "space_group": "P6_3/mmc", "share_of_atoms": 0.08, "formation_energy_eV_per_atom": -1.059, "structure_is_from": "the Materials Project"}], "energy_above_that_mixture_meV_per_atom": -24}, "structure": {"cell": {"a": 6.056, "c": 12.797}, "sites": [["Nb", "2a", 0, 0, 0], ["Nb", "4f", "1/3", "2/3", 0.5001], ["V", "2c", "1/3", "2/3", 0.25], ["Se", "12i", 0.002, 0.3327, 0.8706]], "relaxed_in": "r²SCAN", "before_relaxation": {"source": "a calculated one from the Materials Project", "space_group": "P6_322", "cell": {"a": 6.076, "c": 12.82}, "sites": [["Nb", "2a", 0, 0, 0], ["Nb", "4f", "1/3", "2/3", 0.5001], ["V", "2c", "1/3", "2/3", 0.25], ["Se", "12i", 0.0021, 0.3329, 0.8704]]}}, "notes_on_the_results": {"notes": ["Through its 6 Se, Nb1 shares edges with 6 Nb, and corners with 6 V. Through its 6 Se, Nb2 shares a face with 1 V, edges with 6 Nb, and corners with 3 V. Through its 6 Se, V shares faces with 2 Nb, and corners with 12 Nb.", "The relaxed crystal is itself among the listed phases, one from the Materials Project, and the Materials Project or the COD lists a sample in its space group.", "The magnetic order is undecided, since the lowest states are too close to rank with confidence.", "It has no gap, as the valence and conduction bands overlap, by at least 0.35 eV."]}, "run_times": {"relaxation_and_ground_state": ["r²SCAN single point, 2 runs (20 atoms): 27 s (32 k-points, spin-polarised) and 31 s (147 k-points, light settings) on 4 vCPUs (AMD EPYC).", "r²SCAN single point, 11 runs (spin-polarised): from 16 s (20 atoms, 147 k-points, light settings) to 1.9 min (40 atoms, 96 k-points, light settings) on 16 vCPUs (AMD EPYC), summing to 8.3 min.", "r²SCAN relaxation (20 atoms, 108 k-points, spin-polarised, 6 steps): 30 s on 16 vCPUs (AMD EPYC).", "r²SCAN single point with band energies, 3 runs (20 atoms, 256 k-points, spin-polarised): from 47 s (bands at 17 k-points) to 2.1 min (bands at 186 k-points) on 16 vCPUs (AMD EPYC), summing to 4.4 min.", "Together these used 3.6 vCPU-hours."]}}